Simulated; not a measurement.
{"series": "Mo(CH3C(CH2)(CH3)N)((CH3)3CN)(N(CH3)2)2* → Mo((CH3)3CN)(N(CH3)2)2* + CH3C(CH2)(CH3)N*, on the clean faces of conductors", "what_changes": "the face", "about": "These values are gathered from the members' own records, and the series may have further members that aren't given here. A pair of members is compared in the methods that have both. The methods disagree on it if two put it in opposite orders, each by more than any stated margin, and it's otherwise too close to tell if one is within that margin. Signs are counted likewise. A percentage is null where the mean size is within the margin. Agreement between methods doesn't show that they're right.", "quantities": [{"quantity": "the reaction's energy, in eV", "methods_and_checks": ["Plane-wave PAW DFT. rev-vdW-DF2 made the structures and vibrations, from starts that learned potentials proposed, and r²SCAN+rVV10, optB88-vdW and RPBE are single points on those structures. optB88-vdW is close kin to rev-vdW-DF2, so their agreement shows little, and RPBE has no dispersion, so it binds large fragments too weakly. A star marks what is adsorbed. Each fragment is alone in its cell on a clean face, where a film that grows is crowded and rough. Energies are electronic, with no zero-point energy unless they say so. Against 9 binding energies of H, O and small molecules on Ru, Rh and Ir, derived from measurements, the mean absolute error was 0.33 eV (29% of the mean size) in rev-vdW-DF2, 0.49 (43%) in r²SCAN+rVV10, 0.33 (29%) in optB88-vdW and 0.29 (25%) in RPBE. In rev-vdW-DF2, all of them were too strong. RPBE's error is mostly that of NH₃ and two alkanes, which it binds too weakly or not at all. In rev-vdW-DF2, 7 differences between them of over 0.2 eV (0.61 on average) were 25% off, and 100% had the right sign. So rev-vdW-DF2 missed our pass mark (0.2 eV and 25%, with differences under 50% off and 85% right in sign). Trends between faces are barely tested. No measured case had a halogen, a precursor or a large ligand, or was on Mo or a compound. In all 26 whole reactions that were checked against tabulated enthalpies (of metal halides, carbonyls and RuO₄), all four methods put the way from the gaseous precursor to the film too far uphill, by a mean 1.6 to 1.9 eV a molecule (47% to 57% of the mean size). Their spread doesn't show this error, and how it's shared among the steps is unknown."], "members": [{"member": "Mo(110)", "rev-vdW-DF2": -1.55, "r²SCAN+rVV10": -1.62, "optB88-vdW": -1.57, "RPBE": -2.29}, {"member": "Mo(111)", "rev-vdW-DF2": -1.62, "r²SCAN+rVV10": -1.55, "optB88-vdW": -1.58, "RPBE": -2.35}, {"member": "Mo(321)", "rev-vdW-DF2": -1.59, "r²SCAN+rVV10": -1.63, "optB88-vdW": -1.55, "RPBE": -1.7}, {"member": "Mo₃Si(110)", "rev-vdW-DF2": -0.39, "r²SCAN+rVV10": -0.37, "optB88-vdW": -0.29}, {"member": "Mo₅Si₃(110)", "rev-vdW-DF2": -1.21, "r²SCAN+rVV10": -1.22, "optB88-vdW": -1.23, "RPBE": -1.46}, {"member": "hexagonal MoSi₂(10-11)", "rev-vdW-DF2": -0.64, "r²SCAN+rVV10": -0.7, "optB88-vdW": -0.6, "RPBE": -1.2}, {"member": "tetragonal MoSi₂(110)", "rev-vdW-DF2": -1.33, "r²SCAN+rVV10": -1.42, "optB88-vdW": -1.32, "RPBE": -1.69}, {"member": "tetragonal MoSi₂(112)", "note": "CH3C(CH2)(CH3)N* moves an atom of the slab by 0.76 Å, so it doesn't simply lie on the face as that was cut.", "rev-vdW-DF2": -1.65, "r²SCAN+rVV10": -1.76, "optB88-vdW": -1.47, "RPBE": -1.95}, {"member": "β-Mo₂N(001)", "rev-vdW-DF2": 0.0, "r²SCAN+rVV10": 0.05, "optB88-vdW": 0.11, "RPBE": -0.2}]}, {"quantity": "the barrier, as the rise from the reactants to the highest of them, the top and the products, in eV", "methods_and_checks": ["Plane-wave PAW DFT. rev-vdW-DF2 made the structures and vibrations, from starts that learned potentials proposed, and r²SCAN+rVV10, optB88-vdW and RPBE are single points on those structures. optB88-vdW is close kin to rev-vdW-DF2, so their agreement shows little, and RPBE has no dispersion, so it binds large fragments too weakly. A star marks what is adsorbed. Each fragment is alone in its cell on a clean face, where a film that grows is crowded and rough. Energies are electronic, with no zero-point energy unless they say so. Against 15 barriers of small molecules on Ru, Rh, Ir and NiAl, derived from measurements (three are those of functionals that match molecular beams, one of them RPBE), the mean absolute error was 0.41 eV (46% of the mean size) in rev-vdW-DF2, 0.50 (55%) in r²SCAN+rVV10, 0.35 (39%) in optB88-vdW and 0.16 (18%) in RPBE. On average rev-vdW-DF2 put the 7 from the gas 0.56 eV (77%) too low, the 5 splittings on the surface 0.29 eV (31%) too low and the 3 recombinations 0.28 eV (22%) too high. In rev-vdW-DF2, 29 differences between them of over 0.2 eV (0.87 on average) were 58% off, and 86% had the right sign. So rev-vdW-DF2 missed our pass mark (0.2 eV and 25%, with differences under 50% off and 85% right in sign). RPBE met it. Trends between faces are barely tested. No measured case had a halogen, a precursor or a large ligand, or was on Mo or a silicide. In all 26 whole reactions that were checked against tabulated enthalpies (of metal halides, carbonyls and RuO₄), all four methods put the way from the gaseous precursor to the film too far uphill, by a mean 1.6 to 1.9 eV a molecule (47% to 57% of the mean size). Their spread doesn't show this error, and how it's shared among the steps is unknown."], "members": [{"member": "Mo(110)", "note": "On the lowest proposed path DFT couldn't converge this step's saddle, so the barrier is only an estimate, which may be too high or too low.", "optB88-vdW": 0.86, "RPBE": 0.72}, {"member": "Mo(111)", "note": "Further bonds part past its top.", "rev-vdW-DF2": 0.24, "r²SCAN+rVV10": 0.28, "optB88-vdW": 0.21, "RPBE": 0.08}, {"member": "Mo(321)", "rev-vdW-DF2": 0.88, "r²SCAN+rVV10": 0.96, "RPBE": 0.83}, {"member": "Mo₃Si(110)", "rev-vdW-DF2": 1.32, "r²SCAN+rVV10": 1.44, "optB88-vdW": 1.32, "RPBE": 1.35}, {"member": "Mo₅Si₃(110)", "rev-vdW-DF2": 1.22, "r²SCAN+rVV10": 1.14, "optB88-vdW": 0.99, "RPBE": 0.07}, {"member": "hexagonal MoSi₂(10-11)", "note": "On a rigid slab the saddle has no imaginary mode, so its lowest one is left out of the rates. ", "rev-vdW-DF2": 0.96, "r²SCAN+rVV10": 1.17, "optB88-vdW": 0.85, "RPBE": 0.14}, {"member": "tetragonal MoSi₂(110)", "rev-vdW-DF2": 0.52, "r²SCAN+rVV10": 0.59, "optB88-vdW": 0.45, "RPBE": 0.13}, {"member": "tetragonal MoSi₂(112)", "note": "CH3C(CH2)(CH3)N* moves an atom of the slab by 0.76 Å, so it doesn't simply lie on the face as that was cut. ", "rev-vdW-DF2": 1.61, "r²SCAN+rVV10": 1.59, "optB88-vdW": 1.67, "RPBE": 1.62}, {"member": "β-Mo₂N(001)", "rev-vdW-DF2": 1.18, "r²SCAN+rVV10": 1.26, "optB88-vdW": 1.14, "RPBE": 1.09}]}]}